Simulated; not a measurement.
{"formula": "RbMnF3", "space_group": "Pm-3m", "property": "the electronic and static permittivities, Born charges and optical vibrations at Γ", "method": {"name": "the dielectric response, starting from the crystal as relaxed in r²SCAN", "program": "our DFT code", "run_in": "r²SCAN, with HSE06's ε∞", "as_run": ["Our DFT code calculated the vibrations at Γ and the Born charges in r²SCAN, from the forces and the Berry phases with atoms moved, for the relaxed crystal, in its magnetic order. Perturbation theory here doesn't take that functional with spin, so the electronic permittivity is HSE06's, on the same structure. In our tests HSE06's electronic permittivity was 5% below the measured one in MnO, and 7 to 25% below PBEsol+U's in four oxides."], "by_quantity": ["birefringence: HSE06, on the structure from r²SCAN, of the electrons alone, at long wavelengths; in size", "electronic permittivity: HSE06, on the structure from r²SCAN", "refractive index: HSE06, on the structure from r²SCAN, of the electrons alone, at long wavelengths"], "in_general": "Perturbation theory gives the electronic permittivity and, except in most magnets, the Born charges. Where it can't take the ground state's functional, another stands in. Harmonic vibrations give the ions' part. Against measurements, r²SCAN's electronic permittivity was typically 5% off (HSE06's 2%), at worst 31% high or 66% low, and the top frequency 3%. Across 120 crystals, r²SCAN's static permittivity was typically 4% off below 20, and 21% above. Our DFT code gives the electrons' response and force constants. A repeat uses VASP. Our own scripts take slopes where runs give only forces or Berry phases, impose symmetry and sum rules, find the modes, and apply Gonze and Lee's formulas."}, "notes": ["Our DFT code calculated the vibrations at Γ and the Born charges in r²SCAN, from the forces and the Berry phases with atoms moved, for the relaxed crystal, in its magnetic order. Perturbation theory here doesn't take that functional with spin, so the electronic permittivity is HSE06's, on the same structure. In our tests HSE06's electronic permittivity was 5% below the measured one in MnO, and 7 to 25% below PBEsol+U's in four oxides."], "structure": {"cell": {"a": 4.234}, "sites": [["Rb", "1a", 0, 0, 0], ["Mn", "1b", 0.5, 0.5, 0.5], ["F", "3c", 0, 0.5, 0.5]], "relaxed_in": "r²SCAN", "starting_structure": "a calculated one from the Materials Project"}, "values": {"electronic_permittivity": "2.26 (in HSE06, on the structure from r²SCAN)", "static_permittivity": 8.0, "refractive_index": "1.505 (in HSE06, on the structure from r²SCAN)", "birefringence": "0 (in HSE06, on the structure from r²SCAN)", "lowest_optical_vibration_at_Γ_in_cm⁻¹": "108 (in r²SCAN)", "highest_vibration_at_Γ_without_the_longitudinal_shift_in_cm⁻¹": "371 (in r²SCAN)", "highest_vibration_at_Γ_with_the_longitudinal_shift_in_cm⁻¹": 464}, "notes_on_the_results": {"notes": ["Electronic permittivity ε∞, with the ions held: 2.26. Well below the gap and above the vibrations, the mean gives a refractive index of 1.505.", "Born charges in e, as means over directions: Rb +1.24, Mn +2.41, F −1.22 (principal values −1.79, −0.93 and −0.93).", "Static permittivity, with the ions free and the cell held: 7.95. Of the 5.69 that the ions add to the mean, 3.02 comes from the vibration at 188 cm⁻¹ (kinetic energy 63% F and 37% Mn), 1.79 from that at 108 cm⁻¹ (57% Rb, 22% F and 21% Mn) and 0.88 from that at 371 cm⁻¹ (86% F and 14% Mn). The polar vibrations' mean frequency, weighted by what each adds and taken over inverse squares, is 152 cm⁻¹.", "Optical vibrations at Γ, without the longitudinal shift, in cm⁻¹: 108* (×3), 149 (×3), 188* (×3), 371* (×3). Those marked * are infrared-active. The lowest one's kinetic energy is 57% Rb, 22% F and 21% Mn, and the highest one's 86% F and 14% Mn. With the field that a long polar wave brings, the highest frequency in any direction is 464 cm⁻¹, and that vibration's kinetic energy is 74% F and 25% Mn.", "For comparison, the crystal was relaxed again and calculated wholly in PBEsol, with a U of 3.9 eV on Mn. Its volume there is 0.4% larger. That gives a mean electronic permittivity of 2.45 and a static one of 9.28, with the lowest vibration at 96 cm⁻¹."]}, "run_times": {"this_calculation": ["Our DFT code, r²SCAN finite-difference Γ-point phonons with their ground state (10 atoms, 4×4×4 k-mesh, spin-polarised): 51 s on 16 vCPUs (AMD EPYC).", "Our DFT code, r²SCAN single point with Berry-phase polarisation, 5 runs (10 atoms, 4×4×4 k-mesh, spin-polarised): 22 to 65 s each on 4 vCPUs, summing to 3.1 min.", "Our DFT code, HSE06 single point (10 atoms, 16 k-points, spin-polarised): 13 s on 16 vCPUs (Intel Xeon).", "Our DFT code, HSE06 DFPT permittivity and Born charges with their ground state (10 atoms, 16 k-points, spin-polarised): 36 s on 16 vCPUs (Intel Xeon).", "Our DFT code, PBEsol+U single point, 2 runs (10 atoms, spin-polarised): 4 s (4×4×4 k-mesh) and 8 s (7×7×7 k-mesh) on 4 vCPUs (AMD EPYC).", "Our DFT code, PBEsol+U relaxation (10 atoms, 4×4×4 k-mesh, spin-polarised, 4 steps): 9 s on 4 vCPUs (AMD EPYC).", "Our DFT code, PBEsol+U single point with band energies, 2 runs (10 atoms, 7×7×7 k-mesh, spin-polarised): 14 s (bands at 33 k-points) and 16 s (bands at 12 k-points) on 4 vCPUs (Intel Xeon).", "Our DFT code, PBEsol+U DFPT Γ-point phonons, permittivity and Born charges with their ground state (10 atoms, 4×4×4 k-mesh, spin-polarised): 2.5 min on 4 vCPUs (Intel Xeon).", "Together these used 53 vCPU-minutes."]}}